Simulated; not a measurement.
{"material": "amorphous Ga₀.₆In₀.₄O₁.₅ on GaN", "family": "amorphous insulators on GaN and silicon carbide", "design": {"channel": "GaN", "host": "Ga", "guest": "In", "share": 0.4, "nitrogen": 0}, "what": "one cell of amorphous Ga₀.₆In₀.₄O₁.₅", "formula": "Ga29In19O72", "method": "Quenched from the melt with the learned potential PET-MAD, which also gave the vibrations, and relaxed with its cell in r²SCAN (our DFT code). The gap with vibrations is from one snapshot, so its difference from the gap at rest is noisy. A gap is at Γ. It passes over one filled level for every 20 anions, and up to as many empty ones that are spread over fewer than ten atoms. The optical permittivity is from r²SCAN in VASP.", "check_against_measurements": {"summary": "Barriers for holes were compared with 18 photoemission values from three groups, mostly of simple oxides on GaN. A change of insulator within one group's values was 0.63 eV off, against 1.03 eV for predicting no change, but among the metal oxides alone it was hardly better than predicting no change. Barriers for electrons failed the same check (1.6 eV off, no better than no change), and oxynitrides, the interface's own dipole and the other properties are unchecked.", "properties": {"barrier for holes": {"bar": "missed, with an error in a change of 0.63 eV, where 0.5 was allowed and predicting no change gives 1.03", "least_change_taken_as_resolved": "0.65 eV"}}, "failed": {"barrier for electrons": "an error in a change of 1.63 eV, against a bar of 0.50 and 1.60 for predicting no change"}}, "known_limit": "Against 12 measured cases on GaN and SiC, ten of this method's conduction edges were within about 0.8 eV, as often high as low. MgO's was about 3 eV too low, and that of an oxide of Al and Ti 1.5 eV too high. So a change in the barrier for electrons between insulators was no better than predicting none.", "caveats": ["By our own rule, a cell is partly crystallised if its cations' strongest Bragg peak is over half a perfect crystal's. Glassy ones have 0.15 to 0.4 of it, and some lie between.", "The hybrid's gaps of these glasses can miss those of real films by about 2 eV either way. Silica's is 9.9 eV against a measured 8.9 (Afanas'ev and Stesmans, 2000), and MgO's barriers on GaN are 2.3 eV for holes and 0.1 for electrons, against a measured 1.2 and 2.8 (Supardan and colleagues, 2019)."], "quench_ps": 15.0, "partly_crystallised": false, "density_g_cm3": 5.661, "optical_permittivity_zz": 3.781, "gap_ev": {"r2scan": 1.812, "hse06": 2.884, "dielectric_dependent_pbe0": 3.753, "dielectric_dependent_pbe0_with_vibrations": 3.671}, "cations": {"Ga": {"anions_around": 4.345, "median_bond_angstrom": 1.878}, "In": {"anions_around": 5.474, "median_bond_angstrom": 2.149}}, "largest_force_left_ev_angstrom": 0.034, "structure_from_learned_potential": {"lattice_angstrom": [[11.638, 0.0, 0.0], [0.0, 11.638, 0.0], [0.0, 0.0, 11.638]], "sites_fractional": [["O", 0.2359, 0.1658, 0.6816], ["Ga", 0.5072, 0.9866, 0.0999], ["O", 0.6838, 0.4271, 0.8011], ["O", 0.1675, 0.9218, 0.5747], ["Ga", 0.6714, 0.7436, 0.2947], ["O", 0.4862, 0.5099, 0.4565], ["Ga", 0.83, 0.6645, 0.9251], ["In", 0.7624, 0.3697, 0.9556], ["O", 0.7647, 0.4147, 0.1556], ["Ga", 0.932, 0.7564, 0.703], ["O", 0.2374, 0.0142, 0.8871], ["O", 0.5612, 0.168, 0.7159], ["O", 0.339, 0.6671, 0.4228], ["In", 0.9435, 0.5946, 0.3749], ["O", 0.7305, 0.8792, 0.3635], ["O", 0.7991, 0.8206, 0.9771], ["O", 0.981, 0.0165, 0.4214], ["O", 0.7954, 0.231, 0.8441], ["Ga", 0.8918, 0.3805, 0.4874], ["Ga", 0.0026, 0.1662, 0.3622], ["O", 0.5111, 0.6095, 0.9303], ["O", 0.7863, 0.9974, 0.8126], ["O", 0.3696, 0.3866, 0.0687], ["O", 0.4398, 0.6675, 0.6592], ["O", 0.818, 0.6881, 0.259], ["Ga", 0.6074, 0.3822, 0.1779], ["In", 0.269, 0.8336, 0.137], ["O", 0.1319, 0.8072, 0.017], ["Ga", 0.0257, 0.3898, 0.9011], ["Ga", 0.042, 0.0385, 0.1291], ["O", 0.6611, 0.3465, 0.5324], ["Ga", 0.1464, 0.8844, 0.872], ["O", 0.5755, 0.7598, 0.171], ["Ga", 0.842, 0.5733, 0.1472], ["In", 0.9242, 0.3247, 0.1901], ["O", 0.9865, 0.085, 0.6901], ["O", 0.7757, 0.1308, 0.5755], ["Ga", 0.3853, 0.928, 0.8659], ["O", 0.02, 0.8063, 0.824], ["In", 0.8265, 0.5179, 0.7106], ["O", 0.9685, 0.8975, 0.1741], ["O", 0.8017, 0.4978, 0.4278], ["O", 0.1317, 0.4524, 0.0091], ["In", 0.7024, 0.2116, 0.4226], ["O", 0.2331, 0.4511, 0.5596], ["In", 0.1884, 0.7624, 0.466], ["O", 0.386, 0.2852, 0.5168], ["Ga", 0.0231, 0.9862, 0.5721], ["O", 0.2458, 0.594, 0.8562], ["Ga", 0.2794, 0.0334, 0.6044], ["Ga", 0.6504, 0.5064, 0.4852], ["O", 0.1902, 0.998, 0.1621], ["O", 0.4229, 0.0017, 0.2368], ["O", 0.8688, 0.2672, 0.3756], ["O", 0.5327, 0.5265, 0.1809], ["Ga", 0.9505, 0.8419, 0.0272], ["Ga", 0.216, 0.1711, 0.9029], ["O", 0.0727, 0.2296, 0.8555], ["O", 0.4273, 0.1255, 0.0609], ["O", 0.96, 0.6167, 0.6306], ["O", 0.0308, 0.4652, 0.4742], ["O", 0.5951, 0.3234, 0.0277], ["Ga", 0.4785, 0.6883, 0.4985], ["In", 0.9222, 0.1149, 0.8669], ["O", 0.3416, 0.0518, 0.4606], ["O", 0.8027, 0.695, 0.7763], ["O", 0.0819, 0.2944, 0.2756], ["In", 0.9084, 0.8739, 0.3353], ["In", 0.1823, 0.3555, 0.4163], ["O", 0.2486, 0.4611, 0.2879], ["Ga", 0.1003, 0.528, 0.6228], ["Ga", 0.5829, 0.6393, 0.0718], ["Ga", 0.6201, 0.9384, 0.4611], ["O", 0.902, 0.8816, 0.6057], ["O", 0.9491, 0.6719, 0.0378], ["O", 0.9668, 0.5069, 0.2173], ["O", 0.0836, 0.2211, 0.492], ["O", 0.3961, 0.9905, 0.705], ["O", 0.4014, 0.8888, 0.0248], ["O", 0.3544, 0.2475, 0.8726], ["Ga", 0.4507, 0.2671, 0.9982], ["In", 0.3829, 0.5702, 0.2778], ["O", 0.3061, 0.2257, 0.2679], ["Ga", 0.6957, 0.9336, 0.929], ["In", 0.714, 0.2674, 0.6901], ["O", 0.1916, 0.196, 0.0593], ["O", 0.6725, 0.5742, 0.6264], ["O", 0.5834, 0.0823, 0.4128], ["In", 0.4408, 0.1899, 0.3754], ["O", 0.1813, 0.6719, 0.6234], ["O", 0.9491, 0.1338, 0.2106], ["O", 0.2541, 0.8437, 0.3178], ["O", 0.929, 0.3105, 0.0128], ["O", 0.2952, 0.6469, 0.1176], ["O", 0.6537, 0.0005, 0.0621], ["O", 0.652, 0.9319, 0.6161], ["O", 0.6189, 0.6646, 0.4198], ["Ga", 0.3897, 0.4409, 0.5573], ["Ga", 0.2985, 0.1119, 0.1584], ["Ga", 0.7974, 0.9968, 0.6546], ["In", 0.2075, 0.3527, 0.1499], ["O", 0.5516, 0.9308, 0.8491], ["O", 0.8823, 0.3519, 0.6403], ["O", 0.7305, 0.5928, 0.0291], ["O", 0.2829, 0.8168, 0.8134], ["O", 0.8983, 0.5002, 0.8831], ["O", 0.4872, 0.8504, 0.4517], ["O", 0.0829, 0.4201, 0.7424], ["Ga", 0.3756, 0.9288, 0.3684], ["Ga", 0.296, 0.6835, 0.7317], ["O", 0.0199, 0.7493, 0.4054], ["O", 0.5831, 0.2856, 0.2977], ["Ga", 0.5526, 0.0111, 0.711], ["In", 0.4006, 0.2452, 0.6995], ["In", 0.5555, 0.5501, 0.7576], ["In", 0.3563, 0.5352, 0.9795], ["In", 0.1214, 0.6287, 0.9958], ["In", 0.0692, 0.2521, 0.6693], ["O", 0.0009, 0.9973, 0.9766], ["O", 0.4362, 0.4248, 0.7085]]}, "structure_after_r2scan": {"lattice_angstrom": [[11.637, 0.309, 0.029], [0.309, 11.858, -0.068], [0.029, -0.068, 11.393]], "sites_fractional": [["O", 0.2315, 0.1675, 0.6871], ["Ga", 0.5044, 0.9855, 0.1019], ["O", 0.6925, 0.4313, 0.8045], ["O", 0.1696, 0.9216, 0.5782], ["Ga", 0.6747, 0.7469, 0.3049], ["O", 0.49, 0.4915, 0.4333], ["Ga", 0.8397, 0.6631, 0.9191], ["In", 0.752, 0.3642, 0.964], ["O", 0.7453, 0.3857, 0.154], ["Ga", 0.9339, 0.7575, 0.698], ["O", 0.2334, 0.0145, 0.8841], ["O", 0.5572, 0.1733, 0.7158], ["O", 0.3456, 0.6691, 0.4328], ["In", 0.9455, 0.5945, 0.3982], ["O", 0.7282, 0.8793, 0.3724], ["O", 0.8045, 0.8171, 0.9769], ["O", 0.9809, 0.0156, 0.4132], ["O", 0.7844, 0.2238, 0.8538], ["Ga", 0.8891, 0.375, 0.4859], ["Ga", 0.0027, 0.1652, 0.3552], ["O", 0.5268, 0.6065, 0.9357], ["O", 0.7901, 0.9962, 0.8178], ["O", 0.3617, 0.3799, 0.0721], ["O", 0.4427, 0.6698, 0.6633], ["O", 0.8293, 0.7019, 0.2737], ["Ga", 0.5914, 0.3672, 0.1739], ["In", 0.27, 0.8335, 0.1379], ["O", 0.1371, 0.8084, 0.0148], ["Ga", 0.0258, 0.4018, 0.896], ["Ga", 0.038, 0.0317, 0.1281], ["O", 0.665, 0.3475, 0.5317], ["Ga", 0.1443, 0.8886, 0.8696], ["O", 0.584, 0.7523, 0.1758], ["Ga", 0.8711, 0.6051, 0.1488], ["In", 0.9149, 0.3318, 0.1903], ["O", 0.9907, 0.0858, 0.6881], ["O", 0.775, 0.1303, 0.5791], ["Ga", 0.3835, 0.9263, 0.8666], ["O", 0.0206, 0.8066, 0.8229], ["In", 0.8266, 0.5238, 0.7017], ["O", 0.9666, 0.8981, 0.1701], ["O", 0.8017, 0.4987, 0.4324], ["O", 0.1272, 0.4598, 0.0067], ["In", 0.698, 0.2094, 0.421], ["O", 0.238, 0.4618, 0.5425], ["In", 0.1905, 0.7618, 0.4724], ["O", 0.3774, 0.2843, 0.5091], ["Ga", 0.0223, 0.9874, 0.5668], ["O", 0.2715, 0.5907, 0.866], ["Ga", 0.2755, 0.0328, 0.6112], ["Ga", 0.6472, 0.5034, 0.4799], ["O", 0.1895, 0.0006, 0.1622], ["O", 0.4256, 0.0069, 0.2456], ["O", 0.8639, 0.2626, 0.3764], ["O", 0.5224, 0.5191, 0.1683], ["Ga", 0.9567, 0.8421, 0.0172], ["Ga", 0.2099, 0.1713, 0.889], ["O", 0.062, 0.2341, 0.8527], ["O", 0.4212, 0.1212, 0.0588], ["O", 0.9597, 0.6205, 0.6114], ["O", 0.0293, 0.4497, 0.4785], ["O", 0.5791, 0.3179, 0.0164], ["Ga", 0.481, 0.7032, 0.506], ["In", 0.9226, 0.115, 0.8625], ["O", 0.3347, 0.0538, 0.465], ["O", 0.8037, 0.7024, 0.7683], ["O", 0.074, 0.2969, 0.2716], ["In", 0.9088, 0.8698, 0.3359], ["In", 0.1875, 0.3432, 0.4124], ["O", 0.2435, 0.4604, 0.2877], ["Ga", 0.1061, 0.5256, 0.6198], ["Ga", 0.5995, 0.6306, 0.0799], ["Ga", 0.615, 0.9426, 0.4682], ["O", 0.9055, 0.8843, 0.6012], ["O", 0.964, 0.6763, 0.0374], ["O", 0.9579, 0.5058, 0.2301], ["O", 0.088, 0.212, 0.4862], ["O", 0.3978, 0.9891, 0.7075], ["O", 0.4019, 0.8881, 0.0285], ["O", 0.3462, 0.2465, 0.8666], ["Ga", 0.4392, 0.2596, 0.9943], ["In", 0.3791, 0.5616, 0.2878], ["O", 0.2937, 0.2241, 0.2698], ["Ga", 0.6991, 0.9334, 0.934], ["In", 0.7117, 0.2697, 0.6939], ["O", 0.1885, 0.2019, 0.0504], ["O", 0.667, 0.5716, 0.6246], ["O", 0.581, 0.0863, 0.428], ["In", 0.4351, 0.1775, 0.3679], ["O", 0.1779, 0.67, 0.6336], ["O", 0.9479, 0.1385, 0.2012], ["O", 0.2563, 0.8436, 0.3214], ["O", 0.9264, 0.3399, 0.0084], ["O", 0.2949, 0.6474, 0.1244], ["O", 0.6537, 0.9939, 0.074], ["O", 0.6515, 0.935, 0.6242], ["O", 0.6132, 0.6612, 0.4202], ["Ga", 0.394, 0.4391, 0.5434], ["Ga", 0.2865, 0.1164, 0.1515], ["Ga", 0.7943, 0.9962, 0.6563], ["In", 0.1956, 0.3578, 0.1448], ["O", 0.5523, 0.9385, 0.8582], ["O", 0.8824, 0.3487, 0.644], ["O", 0.7523, 0.5919, 0.0395], ["O", 0.2841, 0.8178, 0.8122], ["O", 0.915, 0.5232, 0.8632], ["O", 0.4863, 0.8563, 0.4575], ["O", 0.0917, 0.4184, 0.7364], ["Ga", 0.3693, 0.9313, 0.3714], ["Ga", 0.298, 0.6807, 0.7375], ["O", 0.0285, 0.7451, 0.4013], ["O", 0.5711, 0.2715, 0.2936], ["Ga", 0.5508, 0.02, 0.7204], ["In", 0.3937, 0.2512, 0.6928], ["In", 0.5536, 0.5455, 0.7589], ["In", 0.3824, 0.5325, 0.9998], ["In", 0.1411, 0.6308, 0.9967], ["In", 0.0604, 0.253, 0.6647], ["O", 0.005, 0.9943, 0.9694], ["O", 0.4427, 0.4238, 0.6971]]}, "run_times": ["r²SCAN and HSE06 on the channel's crystal in our DFT code (4 atoms): 11 s on 16 vCPUs (Intel Xeon).", "melt, quench and vibrations of the glass with PET-MAD, 6 runs (120 atoms): 1,058 to 2,500 s each on 4 vCPUs (AMD EPYC, Intel Xeon).", "r²SCAN relaxation of the glass in our DFT code, 6 runs (120 atoms): 243 to 666 s each on 16 vCPUs (Intel Xeon).", "levels of the glass in our DFT code, once with HSE06 and twice with dielectric-dependent PBE0, 6 runs (120 atoms): 557 to 1,065 s each on 16 vCPUs (Intel Xeon).", "melt and quench of the insulator on the channel with PET-MAD, 10 runs (302 atoms): 634 to 1,747 s each on 16 vCPUs (AMD EPYC, Intel Xeon).", "r²SCAN relaxation of the stack in our DFT code, 10 runs (392 atoms): 333 to 2,398 s each on 16 vCPUs (Intel Xeon)."]}